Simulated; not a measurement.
{"formula": "Na3Ag3CoCl8", "space_group": "R-3m", "property": "refractive index and optical absorption", "method": {"name": "r²SCAN+U by independent particles, moved to HSE06's gap, without excitons, local fields, phonons or spin–orbit coupling", "program": "dft", "known_error": "We have no test on magnets, and in our tests on 54 other crystals with direct gaps over 1.2 eV, it missed the refractive index measured below the gap by 3% on average."}, "notes": ["In a magnet one shift for all transitions is crude, and those within an ion's own shell, which colour many such crystals, are missing.", "The onsets share the error of HSE06's gap. In our tests on 44 magnetic insulators of 3d metals, HSE06 missed the measured gap, mostly an edge of absorption, by 0.7 eV on average, and was usually too wide.", "The remaining notes are on the crystal's structure and ground state.", "In our tests on five chlorides and bromides, the gap in r²SCAN with a U was up to 1.5 eV too narrow.", "r²SCAN+U can choose the wrong magnetic order, or give one to a crystal that really has none."], "caution": "The crystal's structure or ground state is in some doubt; see the notes after the results.", "values": {"refractive_index_at_long_wavelengths": 1.75, "electronic_permittivity": 3.07, "refractive_index_at_589_nm": 1.78, "refractive_index_at_589_nm_by_polarisation": {"across c": 1.77, "along c": 1.79}, "birefringence_at_long_wavelengths": 0.015, "birefringence_at_589_nm": 0.018, "abbe_number": 41, "onset_of_direct_absorption_at_1_per_μm_eV": 4.01, "onset_above_band_gap_eV": 0.1, "onset_of_direct_absorption_at_10_per_μm_eV": 6.41, "direct_absorption_at_589_nm_per_μm": 0, "efficiency_of_an_ideal_solar_cell_0.5_μm_thick_by_direct_absorption_percent": 0.0}, "structure": {"cell": {"a": 7.9, "c": 18.893}, "sites": [["Na", "9d", 0.5, 0, 0.5], ["Ag", "9e", 0.5, 0, 0], ["Co", "3b", 0, 0, 0.5], ["Cl", "6c", 0, 0, 0.25], ["Cl", "18h", 0.1492, 0.8508, 0.5753]], "relaxed_in": "r²SCAN+U (U = 2.3 eV on Co)", "starting_structure": "a calculated one from the Alexandria database"}, "ground_state": {"method": "r²SCAN+U", "program": "dft", "energy_above_hull_meV_per_atom": 12, "magnetic_order": "antiferromagnetic", "kind_of_order_is_decided_in_this_method": false}, "notes_on_the_results": {"notes": ["Every transition is moved up by 1.32 eV, which makes the least direct gap 3.91 eV, as in HSE06. That is also its band gap.", "The transition across r²SCAN+U's least direct gap is forbidden or nearly so: its Kane energy 2|p|²/m is under 0.01 eV. The first transition at that point whose mean Kane energy is 1 eV or more lies 2.37 eV higher.", "Some polarisation reaches 1 per μm at 3.98 eV, and at 4.10 eV all of them do, a spread of 0.12 eV. By axis, it is first reached at 4.10 eV across c and 3.98 eV along c.", "Up to 11 eV, the mean ε₂, smoothed by 0.1 eV, has a peak of 4.4 at 8.7 eV.", "The remaining notes are on the crystal's structure and ground state.", "The magnetic order is undecided, since the lowest states are too close to rank with confidence. The spins lie 7.8 Å or more apart and hardly couple, so they would be paramagnetic at all but the lowest temperatures."]}, "run_times": {"this_property": ["HSE06 single point with band energies (30 atoms, 12 k-points, bands at 6 k-points, spin-polarised): 2.9 min on 32 vCPUs (Intel Xeon).", "r²SCAN+U single point with independent-particle optics (30 atoms, 64 k-points, 294 bands, k·p interpolation between the k-points, spin-polarised): 5.8 min on 16 vCPUs (Intel Xeon).", "r²SCAN+U single point with independent-particle optics (30 atoms, 64 k-points, 1 k-point for the optics, 67 empty bands, spin-polarised): 2.9 min on 16 vCPUs (Intel Xeon).", "Together these used 3.8 vCPU-hours."]}}